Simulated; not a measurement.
{"formula": "LiAlMo2O8", "space_group": "P-1", "property": "band gap under pressure", "method": {"name": "r²SCAN, from cells of slightly less and more volume with the shape and atoms relaxed, at 0 K", "program": "dft", "known_error": "In our tests of r²SCAN on nine mostly stiff crystals without moments, the gap's dE/d ln V was on average 1.0 eV from the measured one and its dE/dP 7 meV per GPa, though a soft crystal's error per GPa can be many times that."}, "notes": ["The remaining notes are on the crystal's structure and ground state.", "In a wide-gap oxide of Ti, V, Nb, Ta, Mo or W, the gap in r²SCAN is typically 0 to 15% below the measured edge of absorption, by our tests."], "caution": "Some of these results are doubtful; see the notes after them.", "structure": {"cell": {"a": 6.626, "b": 7.024, "c": 7.184, "alpha": 90.93, "beta": 110.7, "gamma": 105.29}, "sites": [["Li", "2i", 0.2311, 0.0535, 0.2438], ["Al", "2i", 0.4089, 0.5995, 0.8243], ["Mo", "2i", 0.1776, 0.5322, 0.2855], ["Mo", "2i", 0.3328, 0.0771, 0.7893], ["O", "2i", 0.0912, 0.9854, 0.8361], ["O", "2i", 0.1202, 0.5536, 0.8433], ["O", "2i", 0.2514, 0.5396, 0.5477], ["O", "2i", 0.2498, 0.0762, 0.5356], ["O", "2i", 0.281, 0.774, 0.24], ["O", "2i", 0.3136, 0.3681, 0.2207], ["O", "2i", 0.4241, 0.3467, 0.8905], ["O", "2i", 0.4752, 0.8762, 0.8458]], "relaxed_in": "r²SCAN", "starting_structure": "a measured one from the Crystallography Open Database"}, "values": {"gap_slope_with_pressure_meV_per_GPa": null, "gap_slope_with_log_volume_eV": null, "least_direct_gap_slope_with_log_volume_eV": null, "hydrostatic_bulk_modulus_GPa": 60.5}, "ground_state": {"method": "r²SCAN", "program": "dft", "energy_above_hull_meV_per_atom": 0, "band_gap_eV": 4.06, "magnetic_order": "none"}, "notes_on_the_results": {"notes": ["With 2% less and more volume (steps of 0.02 in ln V), and the shape and atoms relaxed, the pressure changes by +1.20 and −1.22 GPa, which is a bulk modulus of 60.5 GPa. Each 1% of volume changes a by 0.17%, b by 0.02% and c by 0.78%, and the angles too.", "The r²SCAN gap changes by −69 meV when squeezed and by +28 meV when stretched. Those make no single slope. The squeezed side alone gives a dE/d ln V of 3.43 eV and the stretched side 1.41, and neither counts as a result.", "The least direct gap changes by −85 meV when squeezed and by +16 meV when stretched. Those make no single slope. The squeezed side alone gives a dE/d ln V of 4.26 eV and the stretched side 0.79, and neither counts as a result."]}, "run_times": {"this_property": ["r²SCAN relaxation in a fixed cell, 11 runs (24 atoms, 144 k-points): from 31 s (3 steps) to 67 s (7 steps) on 16 vCPUs (AMD EPYC), summing to 8.4 min.", "r²SCAN single point with band energies, 3 runs (24 atoms, 36 k-points): from 14 s (bands at 73 k-points) to 19 s (bands at 85 k-points) on 16 vCPUs (AMD EPYC), summing to 48 s.", "Together these used 2.5 vCPU-hours."]}}